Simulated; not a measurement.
{"formula": "VMnNi2", "space_group": "P4/mmm", "property": "plasma frequency and Fermi velocity", "method": {"name": "r²SCAN", "program": "The DFT code and BoltzTraP2 26.3.1", "known_error": "In our tests on 28 metals, its plasma frequencies missed the measured ones by 13% in the median and were mostly too high, most of all in the magnets Fe and FeSn, at 1.7 and 2.6 times the measured."}, "notes": ["BoltzTraP2 interpolated the bands from 384 irreducible k-points. The sums over the Fermi surface are at 300 K, without spin–orbit coupling. The plasma frequency is Drude's, unscreened. All electrons are taken to have one mean free path λ, which isn't calculated. Correlations that make electrons heavier are left out.", "These are the figures of the magnetic order that is given, and can change much with that order.", "The remaining notes are on the crystal's structure and ground state.", "r²SCAN can give a metal moments that are too large, or that the real one lacks, and can choose the wrong order."], "values": {"plasma_frequency_eV": 3.62, "rms_fermi_velocity_1e5_m_per_s": 3.98, "resistivity_times_mean_free_path_1e-16_ohm_m2": 16.3, "lowest_plasma_frequency_eV": 3.56, "highest_plasma_frequency_eV": 3.75, "resistivity_times_mean_free_path_along_best_axis_1e-16_ohm_m2": 15.2, "resistivity_times_mean_free_path_along_worst_axis_1e-16_ohm_m2": 17.0, "spin_polarisation_of_current_percent": -35}, "structure": {"cell": {"a": 3.574, "c": 3.659}, "sites": [["V", "1a", 0, 0, 0], ["Mn", "1c", 0.5, 0.5, 0], ["Ni", "2e", 0, 0.5, 0.5]], "relaxed_in": "r²SCAN", "starting_structure": "a calculated one from the Alexandria database"}, "ground_state": {"method": "r²SCAN", "program": "dft", "energy_above_hull_meV_per_atom": 0, "magnetic_order": "ferrimagnetic"}, "notes_on_the_results": {"notes": ["The plasma frequency is 3.56 eV in the ab plane and 3.75 along c, with a root mean square of 3.62.", "The resistivity times λ is 17.0 × 10⁻¹⁶ Ω m² in the ab plane and 15.2 along c, with a harmonic mean of 16.3.", "The mean plasma frequency is 2.07 eV for the majority spin and 2.97 eV for the minority spin, which add in squares. In these sums the two spins have 0.03 and 0.34 states per eV and atom, with root-mean-square velocities of 8.07 and 3.40 × 10⁵ m/s. With one relaxation time, the current's spin polarisation is 35%, in favour of the minority spin."]}, "run_times": {"this_property": ["r²SCAN single point with band energies (4 atoms, 4,394 k-points, bands at 150 k-points, spin-polarised): 37 s on 4 vCPUs (AMD EPYC).", "r²SCAN single point with band energies, 2 runs (4 atoms, 4,394 k-points, spin-polarised): 11 s (bands at 320 k-points) and 12 s (bands at 384 k-points) on 16 vCPUs (AMD EPYC).", "BoltzTraP2, band interpolation and Boltzmann transport, 2 runs (4 atoms): 23 s (11 bands, 384 irreducible k-points) and 29 s (12 bands, 150 irreducible k-points) on 4 vCPUs (Intel Xeon).", "Together these used 12 vCPU-minutes."]}}